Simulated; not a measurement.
{"formula": "Ba2ZrO4", "space_group": "I4/mmm", "property": "band gap under pressure", "method": {"name": "r²SCAN, from cells of slightly less and more volume with the shape and atoms relaxed, at 0 K", "program": "dft", "known_error": "In our tests of r²SCAN on nine mostly stiff crystals without moments, the gap's dE/d ln V was on average 1.0 eV from the measured one and its dE/dP 7 meV per GPa, though a soft crystal's error per GPa can be many times that."}, "notes": ["The remaining notes are on the crystal's structure and ground state.", "The gap in r²SCAN is typically 20 to 30% too narrow, by our tests."], "caution": "Some of these results are doubtful; see the notes after them.", "values": {"gap_slope_with_pressure_meV_per_GPa": 6.1, "gap_slope_with_log_volume_eV": -0.71, "least_direct_gap_slope_with_log_volume_eV": -0.86, "hydrostatic_bulk_modulus_GPa": 116}, "structure": {"cell": {"a": 4.196, "c": 13.475}, "sites": [["Ba", "4e", 0, 0, 0.3526], ["Zr", "2a", 0, 0, 0], ["O", "4c", 0, 0.5, 0], ["O", "4e", 0, 0, 0.1572]], "relaxed_in": "r²SCAN", "starting_structure": "a calculated one from the Materials Project"}, "ground_state": {"method": "r²SCAN", "program": "dft", "energy_above_hull_meV_per_atom": 0, "band_gap_eV": 3.62, "magnetic_order": "none"}, "notes_on_the_results": {"notes": ["With 2% less and more volume (steps of 0.02 in ln V), and the shape and atoms relaxed, the pressure changes by +2.45 and −2.21 GPa, which is a bulk modulus of 116 GPa. Each 1% of volume changes a by 0.32% and c by 0.36%.", "The r²SCAN gap changes by +12 meV when squeezed and by −16 meV when stretched, so dE/d ln V is −0.71 eV and dE/dP is 6.1 meV per GPa.", "The least direct gap changes by +15 meV when squeezed and by −19 meV when stretched, so its dE/d ln V is −0.86 eV and its dE/dP is 7.4 meV per GPa.", "A slope of under 1 eV in the volume is within the method's error, so even its sign is unsure."]}, "run_times": {"this_property": ["r²SCAN relaxation in a fixed cell, 5 runs (7 atoms, 400 k-points): from 6 s (1 step) to 28 s (2 steps) on 4 vCPUs, summing to 77 s.", "r²SCAN single point with band energies, 3 runs (7 atoms, 72 k-points, bands at 41 k-points): 10 to 12 s each on 4 vCPUs (Intel Xeon), summing to 33 s.", "Together these used 7.3 vCPU-minutes."]}}